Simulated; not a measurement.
{"formula": "BaCaAs2O7", "space_group": "P-1", "property": "electric field gradients and quadrupole couplings", "method": {"name": "r²SCAN", "program": "dft", "known_error": "In our tests on 74 crystals, 83 quadrupole couplings of various elements lay typically 10% from the measured ones, and within 25% four times in five, though small ones can be far off."}, "notes": ["The gradients are for atoms at rest. Vzz is the tensor's principal value of largest size. A coupling is the size of eQVzz/h, for the isotope's tabulated quadrupole moment Q (Stone, IAEA, INDC(NDS)-0833, 2021). A site's number counts its element's sites in the structure's order.", "The remaining notes are on the crystal's structure and ground state.", "The gap in r²SCAN is typically 20 to 30% too narrow, by our tests."], "caution": "Some of these results are doubtful; see the notes after them.", "structure": {"cell": {"a": 5.942, "b": 7.29, "c": 7.833, "alpha": 101.17, "beta": 90.28, "gamma": 95.83}, "sites": [["Ba", "2i", 0.22, 0.2685, 0.4336], ["Ca", "2i", 0.195, 0.1611, 0.8966], ["As", "2i", 0.2844, 0.6661, 0.8946], ["As", "2i", 0.3, 0.7704, 0.3112], ["O", "2i", 0.0824, 0.9013, 0.321], ["O", "2i", 0.0892, 0.8181, 0.8868], ["O", "2i", 0.2212, 0.4514, 0.7776], ["O", "2i", 0.2705, 0.6132, 0.1075], ["O", "2i", 0.2817, 0.6375, 0.462], ["O", "2i", 0.4499, 0.1015, 0.681], ["O", "2i", 0.4549, 0.233, 0.1254]], "relaxed_in": "r²SCAN", "starting_structure": "a guess, made by putting other elements into another crystal's structure, and relaxing or resizing it with learned potentials"}, "values": {"sites": {"Ba": {"Vzz_1e21_V_per_m2": 11.8, "asymmetry": 0.84, "isotope": "137Ba", "quadrupole_coupling_size_MHz": 67.1, "highest_NQR_line_MHz": 37.3}, "Ca": {"Vzz_1e21_V_per_m2": 3.58, "asymmetry": 0.28, "isotope": "43Ca", "quadrupole_coupling_size_MHz": 3.53, "highest_NQR_line_MHz": 0.751}, "As1": {"Vzz_1e21_V_per_m2": 15.1, "asymmetry": 0.33, "Vzz_axis": "towards a neighbouring O", "isotope": "75As", "quadrupole_coupling_size_MHz": 113, "highest_NQR_line_MHz": 57.7}, "As2": {"Vzz_1e21_V_per_m2": 13.3, "asymmetry": 0.15, "Vzz_axis": "towards a neighbouring O", "isotope": "75As", "quadrupole_coupling_size_MHz": 100, "highest_NQR_line_MHz": 50.3}, "O1": {"Vzz_1e21_V_per_m2": 12.5, "asymmetry": 0.06, "isotope": "17O", "quadrupole_coupling_size_MHz": 7.71, "highest_NQR_line_MHz": 2.31}, "O2": {"Vzz_1e21_V_per_m2": 12.8, "asymmetry": 0.06, "isotope": "17O", "quadrupole_coupling_size_MHz": 7.92, "highest_NQR_line_MHz": 2.37}, "O3": {"Vzz_1e21_V_per_m2": 13.9, "asymmetry": 0.14, "isotope": "17O", "quadrupole_coupling_size_MHz": 8.61, "highest_NQR_line_MHz": 2.57}, "O4": {"Vzz_1e21_V_per_m2": 13.7, "asymmetry": 0.65, "isotope": "17O", "quadrupole_coupling_size_MHz": 8.51, "highest_NQR_line_MHz": 2.39}, "O5": {"Vzz_1e21_V_per_m2": 12.7, "asymmetry": 0.04, "isotope": "17O", "quadrupole_coupling_size_MHz": 7.88, "highest_NQR_line_MHz": 2.36}, "O6": {"Vzz_1e21_V_per_m2": 13.1, "asymmetry": 0.04, "isotope": "17O", "quadrupole_coupling_size_MHz": 8.1, "highest_NQR_line_MHz": 2.43}, "O7": {"Vzz_1e21_V_per_m2": 13.4, "asymmetry": 0.18, "isotope": "17O", "quadrupole_coupling_size_MHz": 8.32, "highest_NQR_line_MHz": 2.48}}}, "ground_state": {"method": "r²SCAN", "program": "dft", "energy_above_hull_meV_per_atom": 0, "magnetic_order": "none"}, "notes_on_the_results": {"notes": ["By Löwdin's projections, As1's p orbital along the axis of Vzz holds 0.66 electrons, and the two across it 0.67 each on average; As2's p orbital along the axis of Vzz holds 0.67 electrons, and the two across it 0.67 each on average. These counts move charge from anions to cations, so they compare only between sites with like neighbours, and to about 0.03 electron. In our tests an imbalance of under 0.2 electron followed the gradient poorly.", "Where the asymmetry is near 1, Vzz's sign and axis say little."]}, "run_times": {"this_property": ["r²SCAN single point with electric field gradients (22 atoms, 140 k-points): 18 s on 16 vCPUs (AMD EPYC).", "r²SCAN single point (22 atoms, 140 k-points): 23 s on 16 vCPUs (AMD EPYC).", "Together these used 11 vCPU-minutes."]}}